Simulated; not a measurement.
{"formula": "C6H6N4O3Pb", "space_group": "P2_1/c", "property": "effective masses", "method": {"name": "r²SCAN+rVV10 without spin–orbit coupling or phonons, as the bare bands' conductivity masses, averaged over each edge's carriers at 300 K", "program": "The DFT code and BoltzTraP2 26.3.1"}, "notes": ["The layers lie in the bc plane.", "A carrier's mass is the harmonic mean over directions.", "The distance to the next band is the least at one k-point, among the states within 0.1 eV of the edge.", "Spin–orbit coupling on its heavy atoms can change the masses markedly.", "Coordinates of k are in the reciprocal axes of the conventional cell.", "The remaining notes are on the crystal's structure and ground state.", "r²SCAN makes azides too stable beside N₂. So an azide can seem stable though the real one would release energy by giving off N₂.", "The gap in r²SCAN+rVV10 is typically 20 to 30% too narrow, by our tests."], "caution": "Some of these results are doubtful; see the notes after them.", "structure": {"cell": {"a": 10.649, "b": 12.769, "c": 6.199, "beta": 105.76}, "sites": [["Pb", "4e", 0.045, 0.1213, 0.259], ["C", "4e", 0.2725, 0.2247, 0.7441], ["C", "4e", 0.3666, 0.6702, 0.5509], ["C", "4e", 0.4013, 0.1688, 0.796], ["C", "4e", 0.4117, 0.0664, 0.7264], ["C", "4e", 0.465, 0.522, 0.7306], ["C", "4e", 0.4853, 0.7213, 0.5913], ["O", "4e", 0.1265, 0.0183, 0.9578], ["O", "4e", 0.168, 0.1718, 0.6827], ["O", "4e", 0.2756, 0.1774, 0.2646], ["N", "4e", 0.0852, 0.6985, 0.659], ["N", "4e", 0.1019, 0.6342, 0.7996], ["N", "4e", 0.1182, 0.5698, 0.94], ["N", "4e", 0.3563, 0.5726, 0.6222], ["H", "4e", 0.1446, 0.0709, 0.8535], ["H", "4e", 0.2149, 0.5145, 0.5308], ["H", "4e", 0.2764, 0.7081, 0.4609], ["H", "4e", 0.3258, 0.0227, 0.6377], ["H", "4e", 0.4503, 0.0574, 0.2806], ["H", "4e", 0.4899, 0.6986, 0.0378]], "relaxed_in": "r²SCAN+rVV10", "starting_structure": "a measured one from the Crystallography Open Database"}, "values": {"electron_mass_mₑ": 6.9, "electron_masses_by_direction_mₑ": {"along b": 3.8, "at 5° from c": 7.0, "at 5° from the normal to the bc plane": 33}, "electron_mass_within_layers_mₑ": 5.0, "electron_density_of_states_mass_mₑ": 7.4, "effective_density_of_conduction_states_at_300_K_per_cm3": 5e+20, "conduction_bottom_at": "near k = (0.1, 0, 0.16)", "distance_to_the_next_conduction_band_eV": 0.0, "hole_mass_mₑ": 2.5, "hole_masses_by_direction_mₑ": {"along b": 1.2, "along c": 3.1, "normal to the bc plane": 50}, "hole_mass_within_layers_mₑ": 1.7, "hole_density_of_states_mass_mₑ": 3.3, "effective_density_of_valence_states_at_300_K_per_cm3": 1.5e+20, "valence_top_at": "zone-boundary point k = (0.5, 0, 0)", "distance_to_the_next_valence_band_eV": 0.16}, "ground_state": {"method": "r²SCAN+rVV10", "program": "dft", "energy_above_hull_meV_per_atom": 230, "magnetic_order": "none"}, "notes_on_the_results": {"notes": ["The remaining notes are on the crystal's structure and ground state.", "Its volume ends 5% smaller than in the measured structure from which it began. The calculation leaves out thermal and zero-point expansion."], "on_the_method": {"known_error": "We have no test on bands as narrow as its electrons', whose masses depend strongly on the functional, and whose real carriers often hop as small polarons, while in our tests the holes' masses of nine semiconductors were 13% off HSE06's."}}, "run_times": {"this_property": ["r²SCAN+rVV10 single point with band energies, 7 runs (80 atoms, 12 k-points): from 10 s (bands at 2 k-points) to 5.3 min (bands at 320 k-points) on 16 vCPUs (Intel Xeon), summing to 12 min.", "BoltzTraP2, band interpolation and Boltzmann transport (80 atoms, 6 bands, 529 irreducible k-points): 8 s on 4 vCPUs (AMD EPYC).", "Together these used 3.1 vCPU-hours."]}}